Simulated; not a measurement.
{"formula": "VSiO3", "space_group": "C2/c", "property": "phonon spectrum", "method": {"name": "harmonic phonons by finite displacements in r²SCAN+U", "program": "The DFT code for the forces and phonopy 4.13 for the interpolation, with our own scripts for the force constants and sums", "known_error": "In our tests of r²SCAN on magnetic insulators, mostly with a U, the highest optical frequency at Γ, without any longitudinal shift, was typically 1% from the measured one and at worst 35% (17 crystals), and the entropy, which lacks the spins' part, up to 22% too low (4)."}, "notes": ["The force constants are from frozen waves at 6 distinct wavevectors, on a superlattice that is at least 9 Å across.", "The LO–TO splitting is from Born charges and ε∞ found by perturbation theory with PBEsol+U, on the crystal as relaxed in PBEsol+U, with a U of 2.4 eV on V, so the longitudinal modes and the highest frequency are less sure than the rest.", "The optical frequencies at Γ are without the shift of the longitudinal modes.", "On a superlattice under 10 Å across the displacements may be off by 5% or more, since it has few of the long waves on which they rest.", "The sums over the modes are given whether or not the crystal survives to each temperature, and leave out anharmonicity, thermal expansion and the spins' part.", "An instability between the calculated wavevectors could be missed, as could a weak one to a uniform strain.", "The Debye temperature is that of a Debye spectrum with the same mean frequency, and can lie far from the usual one, which rests on the sound waves.", "The dispersion's lines are in the reciprocal axes of the conventional cell, and run from Γ up to the wave that doubles the primitive cell. A point with * is interpolated, which is least sure for the lowest branches, and can make a real mode imaginary. At ζ = 0 the longitudinal modes have their shift for that direction. On a superlattice under 10 Å across, a low mode with * can be off by half or more, as one was in our test of HfVGe.", "Wavevectors q are in the reciprocal axes of the conventional cell.", "The remaining notes are on the crystal's structure and ground state.", "In our tests on oxides, the gap in r²SCAN with a U missed measured ones by 0.5 eV on average, and was about as often too wide as too narrow.", "r²SCAN+U can choose the wrong magnetic order, or give one to a crystal that really has none."], "values": {"has_imaginary_modes": false, "highest_frequency_cm-1": 1130, "optical_frequencies_at_gamma_cm-1": [142, 162, 182, 182, 185, 190, 202, 206, 218, 226, 243, 253, 255, 287, 299, 310, 316, 326, 333, 346, 348, 357, 374, 382, 389, 390, 406, 408, 427, 437, 441, 452, 473, 477, 482, 498, 521, 524, 531, 563, 576, 652, 668, 727, 745, 848, 848, 875, 892, 904, 915, 915, 959, 1017, 1036, 1040, 1054], "highest_longitudinal_frequency_at_gamma_cm-1": 1117, "frequencies_at_zone_boundary_cm-1": {"q = (1/2, 1/2, 0)": [96, 107, 112, 113, 158, 186, 189, 193, 200, 211, 215, 218, 225, 236, 245, 248, 284, 284, 313, 320, 329, 337, 344, 346, 358, 363, 384, 400, 401, 407, 410, 413, 435, 443, 458, 459, 462, 507, 507, 511, 525, 531, 574, 577, 655, 673, 739, 745, 847, 848, 878, 890, 907, 916, 949, 969, 1019, 1029, 1052, 1122], "q = (1, 0, 0)": [126, 127, 143, 147, 168, 170, 182, 193, 201, 204, 216, 226, 226, 248, 261, 265, 271, 278, 307, 309, 326, 327, 332, 350, 353, 361, 392, 397, 402, 404, 419, 426, 428, 443, 444, 452, 465, 496, 496, 506, 531, 534, 563, 588, 663, 676, 728, 752, 847, 849, 875, 895, 899, 922, 933, 990, 1017, 1031, 1051, 1130], "q = (0, 0, 1/2)": [128, 128, 136, 136, 163, 163, 177, 177, 206, 206, 218, 218, 250, 250, 269, 269, 294, 294, 308, 308, 322, 322, 328, 328, 350, 350, 378, 378, 402, 402, 434, 434, 443, 443, 461, 461, 470, 470, 508, 508, 541, 541, 557, 557, 705, 705, 707, 707, 882, 882, 898, 898, 914, 914, 945, 945, 1029, 1029, 1050, 1050], "q = (1/2, 1/2, 1/2)": [137, 147, 156, 158, 172, 173, 189, 190, 193, 210, 226, 231, 234, 241, 264, 270, 287, 293, 304, 313, 316, 320, 322, 336, 352, 366, 370, 379, 396, 406, 413, 424, 453, 454, 454, 463, 473, 481, 491, 499, 536, 540, 545, 560, 697, 697, 716, 717, 879, 881, 891, 893, 923, 924, 939, 943, 1028, 1038, 1052, 1052], "q = (1, 0, 1/2)": [161, 161, 175, 175, 177, 177, 193, 193, 212, 212, 217, 217, 247, 247, 261, 261, 293, 293, 300, 300, 310, 310, 332, 332, 357, 357, 379, 379, 403, 403, 417, 417, 448, 448, 462, 462, 472, 472, 487, 487, 535, 535, 553, 553, 686, 686, 728, 728, 880, 880, 887, 887, 922, 922, 947, 947, 1038, 1038, 1053, 1053]}, "dispersion_cm-1": {"(ζ, 0, 0)": {"ζ = 0": [0, 0, 0, 142, 162, 182, 183, 185, 190, 202, 206, 219, 226, 245, 253, 255, 288, 299, 310, 326, 333, 337, 348, 357, 362, 374, 382, 389, 390, 408, 411, 427, 437, 444, 452, 473, 477, 486, 498, 522, 524, 531, 563, 576, 667, 668, 727, 745, 848, 848, 875, 892, 904, 915, 959, 974, 1017, 1036, 1054, 1110], "ζ = 1/2*": [80, 83, 137, 155, 156, 174, 176, 179, 193, 206, 210, 218, 229, 243, 245, 260, 280, 294, 304, 331, 333, 341, 344, 349, 353, 368, 384, 397, 402, 404, 413, 425, 427, 446, 448, 464, 468, 484, 504, 516, 526, 535, 563, 582, 666, 674, 728, 748, 847, 849, 877, 890, 901, 923, 940, 982, 1017, 1034, 1055, 1120], "ζ = 1": [126, 127, 143, 147, 168, 170, 182, 193, 201, 204, 216, 226, 226, 248, 261, 265, 271, 278, 307, 309, 326, 327, 332, 350, 353, 361, 392, 397, 402, 404, 419, 426, 428, 443, 444, 452, 465, 496, 496, 506, 531, 534, 563, 588, 663, 676, 728, 752, 847, 849, 875, 895, 899, 922, 933, 990, 1017, 1031, 1051, 1130]}, "(0, ζ, 0)": {"ζ = 0": [0, 0, 0, 142, 162, 182, 182, 185, 190, 202, 206, 218, 226, 243, 255, 260, 287, 299, 310, 316, 328, 333, 346, 348, 363, 374, 382, 389, 390, 406, 408, 427, 437, 441, 452, 474, 482, 498, 521, 524, 525, 531, 569, 576, 652, 667, 745, 746, 848, 848, 875, 896, 915, 915, 927, 959, 1017, 1036, 1040, 1116], "ζ = 1/2*": [76, 92, 134, 150, 165, 167, 174, 178, 197, 205, 205, 219, 233, 242, 253, 265, 267, 297, 304, 319, 331, 333, 344, 352, 353, 365, 388, 390, 397, 402, 416, 418, 435, 438, 457, 464, 467, 502, 507, 517, 523, 532, 570, 580, 655, 672, 740, 749, 847, 848, 876, 896, 906, 918, 928, 977, 1018, 1037, 1042, 1122], "ζ = 1": [126, 127, 143, 147, 168, 170, 182, 193, 201, 204, 216, 226, 226, 248, 261, 265, 271, 278, 307, 309, 326, 327, 332, 350, 353, 361, 392, 397, 402, 404, 419, 426, 428, 443, 444, 452, 465, 496, 496, 506, 531, 534, 563, 588, 663, 676, 728, 752, 847, 849, 875, 895, 899, 922, 933, 990, 1017, 1031, 1051, 1130]}, "(0, 0, ζ)": {"ζ = 0": [0, 0, 0, 142, 162, 182, 183, 185, 190, 202, 206, 218, 226, 244, 253, 255, 287, 299, 310, 316, 326, 333, 346, 348, 357, 374, 382, 389, 390, 406, 408, 427, 437, 445, 452, 473, 477, 498, 521, 524, 531, 559, 563, 576, 663, 667, 727, 745, 848, 875, 892, 904, 905, 915, 923, 959, 1017, 1036, 1054, 1070], "ζ = 1/4*": [71, 74, 138, 148, 166, 179, 179, 186, 192, 201, 206, 234, 234, 240, 240, 254, 282, 291, 306, 312, 325, 330, 333, 345, 360, 378, 380, 390, 397, 399, 404, 435, 441, 450, 454, 473, 481, 483, 498, 526, 544, 545, 554, 566, 670, 680, 727, 737, 861, 884, 893, 904, 910, 921, 921, 955, 1025, 1032, 1046, 1065], "ζ = 1/2": [128, 128, 136, 136, 163, 163, 177, 177, 206, 206, 218, 218, 250, 250, 269, 269, 294, 294, 308, 308, 322, 322, 328, 328, 350, 350, 378, 378, 402, 402, 434, 434, 443, 443, 461, 461, 470, 470, 508, 508, 541, 541, 557, 557, 705, 705, 707, 707, 882, 882, 898, 898, 914, 914, 945, 945, 1029, 1029, 1050, 1050]}}, "density_of_states": {"bin_width_cm-1": 100, "percent_of_modes": [1, 13, 17, 17, 16, 9, 3, 4, 6, 7, 6, 1]}, "mean_frequency_cm-1": 482, "mean_frequency_by_element_cm-1": {"V": 255, "Si": 583, "O": 524}, "debye_temperature_of_the_mean_frequency_K": 925, "widest_gap_cm-1": 93, "branch_groups": [{"branches": 44, "range_cm-1": [0, 588], "kinetic_energy_percent": {"O": 58, "V": 27, "Si": 15}}, {"branches": 4, "range_cm-1": [652, 754], "kinetic_energy_percent": {"O": 56, "Si": 43}}, {"branches": 8, "range_cm-1": [847, 990], "kinetic_energy_percent": {"O": 75, "Si": 25}}, {"branches": 4, "range_cm-1": [1017, 1130], "kinetic_energy_percent": {"O": 60, "Si": 40}}], "zero_point_energy_meV_per_atom": 89.7, "vibrational_free_energy_meV_per_atom": {"50 K": 90, "100 K": 89, "200 K": 84, "298 K": 72, "600 K": 7, "1000 K": -133}, "vibrational_entropy_J_per_K_mol_atoms": {"50 K": 0.4, "100 K": 2.3, "200 K": 8.1, "298 K": 13.8, "600 K": 27.4, "1000 K": 39.1}, "isochoric_heat_capacity_J_per_K_mol_atoms": {"50 K": 1.1, "100 K": 5.1, "200 K": 12.1, "298 K": 16.4, "600 K": 21.8, "1000 K": 23.7}, "isochoric_specific_heat_at_298_K_J_per_g_K": 0.644, "mean_on_site_force_constant_N_per_m": {"V": 229, "Si": 716, "O": 327}, "rms_displacement_along_one_axis_at_298_K_Å": {"V": 0.063, "Si": 0.058, "O": 0.072}, "rms_displacement_along_one_axis_at_0_K_Å": {"V": 0.039, "Si": 0.039, "O": 0.052}, "rms_displacement_by_axis_at_298_K_Å": {"V": {"a": 0.064, "b": 0.062, "c": 0.065}, "Si": {"a": 0.057, "b": 0.06, "c": 0.057}, "O": {"a": 0.073, "b": 0.074, "c": 0.071}}}, "structure": {"cell": {"a": 9.578, "b": 8.985, "c": 4.973, "beta": 100.28}, "sites": [["V", "4e", 0, 0.0936, 0.25], ["V", "4e", 0, 0.7263, 0.25], ["Si", "8f", 0.2007, 0.4103, 0.2916], ["O", "8f", 0.1248, 0.2679, 0.1453], ["O", "8f", 0.1272, 0.0928, 0.6483], ["O", "8f", 0.1475, 0.4434, 0.5891]], "relaxed_in": "r²SCAN+U (U = 1 eV on V)", "starting_structure": "a calculated one from the Materials Project"}, "ground_state": {"method": "r²SCAN+U", "program": "dft", "energy_above_hull_meV_per_atom": 19, "magnetic_order": "antiferromagnetic"}, "notes_on_the_results": {"notes": ["The zone's boundary is listed only where a wave doubles the cell. The softest mode there has 48% of its kinetic energy on V, 33% on O and 20% on Si.", "The forces are those of its calculated antiferromagnetic order at 0 K."]}, "run_times": {"this_property": ["r²SCAN+U single point, 139 runs (spin-polarised): from 20 s (20 atoms, 96 k-points) to 1.8 min (40 atoms, 48 k-points) on 16 vCPUs (AMD EPYC), summing to 1.7 h.", "PBEsol+U single point (20 atoms, 48 k-points, spin-polarised): 33 s on 4 vCPUs (AMD EPYC).", "PBEsol+U single point (20 atoms, 196 k-points, spin-polarised): 19 s on 16 vCPUs (AMD EPYC).", "PBEsol+U relaxation (20 atoms, 48 k-points, spin-polarised, 5 steps): 17 s on 16 vCPUs (AMD EPYC).", "PBEsol+U single point with band energies, 2 runs (20 atoms, 196 k-points, spin-polarised): 23 s (bands at 15 k-points) and 42 s (bands at 105 k-points) on 16 vCPUs (AMD EPYC).", "PBEsol+U DFPT permittivity and Born charges with their ground state (20 atoms, 75 k-points, 144-point k-mesh for the field's response in a reduced basis, spin-polarised): 5.8 min on 16 vCPUs (AMD EPYC).", "phonopy, phonon spectrum and thermal properties from given force constants (20 atoms): 5 s on 4 vCPUs (AMD EPYC).", "phonopy, phonon density of states from given force constants (20 atoms): 3 s on 4 vCPUs (AMD EPYC).", "phonopy, phonon dispersion from given force constants (20 atoms): 2 s on 4 vCPUs (AMD EPYC).", "Together these used 30 vCPU-hours."]}}